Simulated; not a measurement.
{"formula": "Sr4Sb2N", "space_group": "I4/mmm", "property": "relaxed structure and formation energy", "method": {"name": "r²SCAN+rVV10", "program": "dft"}, "notes": ["A learned potential took the relaxation's first steps, and DFT finished it. No distortion of lower symmetry was looked for, except any that an order of spins or orbitals brings, so the crystal may be unstable against one.", "The values with spin–orbit coupling rest on a further run, with no atom moved and the spins started along c. All the others leave it out.", "The hull is built from a list of measured and predicted phases of these elements, in the same method. Most of those were relaxed by a learned potential and then loosely by DFT, which in a few left the potential's cell as it was.", "The states at the Fermi level are averaged over about 0.1 eV.", "A label such as Sr1 counts that element's sites, in the structure's order.", "The formation energy is relative to fcc Sr (ferromagnetic in r²SCAN+rVV10, unlike the real metal; the moments lower that metal by about 8 meV per Sr atom), rhombohedral Sb and N₂ molecules.", "Our list of phases has no other structure of this formula, so none was compared."], "caution": "Some of these results are doubtful; see the notes after them.", "values": {"formation_energy_eV_per_atom": -1.123, "energy_above_hull_meV_per_atom": 60, "cohesive_energy_eV_per_atom": 3.72, "band_gap_eV": 0.0, "states_at_fermi_level_per_eV_per_atom": 0.5, "unenhanced_sommerfeld_coefficient_mJ_per_K2_per_mol_of_atoms": 1.18, "density_g_per_cm3": 4.67, "volume_Å3_per_atom": 30.88, "magnetic_order": "ferromagnetic", "kind_of_order_is_decided_in_this_method": false, "net_moment_μB_per_formula_unit": 0.34, "formation_energy_with_spin_orbit_eV_per_atom": -1.127, "band_gap_with_spin_orbit_eV": 0.0, "dimensions_of_bonding": 3, "is_polar": false, "nearest_neighbours_Å": {"Sr–N": 2.52, "Sr–Sb": 3.36}, "neighbours": {"Sr1": "2 N at 2.52 Å (180° apart) and 4 Sb at 3.45 Å", "Sr2": "1 N at 2.80 Å and 5 Sb (1 at 3.36 and 4 at 3.59 Å)", "Sb": "9 Sr (1 at 3.36, 4 at 3.45 and 4 at 3.59 Å)", "N": "6 Sr (4 at 2.52 and 2 at 2.80 Å) [NSr₆ octahedron, uneven bonds]"}, "shortest_distances_of_other_pairs_Å": {"Sr–Sr": 3.56}, "lowest_mixture_of_other_formulas": [{"formula": "Sr3SbN", "space_group": "Pm-3m", "share_of_atoms": 0.571, "formation_energy_eV_per_atom": -1.17, "structure_is_from": "the Materials Project"}, {"formula": "Sr5Sb4", "space_group": "Cmce", "share_of_atoms": 0.386, "formation_energy_eV_per_atom": -1.254, "structure_is_by_analogy": true}, {"formula": "SrN2", "space_group": "I4/mmm", "share_of_atoms": 0.043, "formation_energy_eV_per_atom": -0.73, "structure_is_from": "the Materials Project"}], "energy_above_that_mixture_meV_per_atom": 60}, "structure": {"cell": {"a": 5.039, "c": 17.026}, "sites": [["Sr", "4c", 0, 0.5, 0], ["Sr", "4e", 0, 0, 0.1642], ["Sb", "4e", 0, 0, 0.3616], ["N", "2a", 0, 0, 0]], "relaxed_in": "r²SCAN+rVV10", "before_relaxation": {"source": "a calculated one from the Alexandria database", "space_group": "I4/mmm", "cell": {"a": 5.103, "c": 17.113}, "sites": [["Sr", "4c", 0, 0.5, 0], ["Sr", "4e", 0, 0, 0.1631], ["Sb", "4e", 0, 0, 0.3615], ["N", "2a", 0, 0, 0]]}}, "notes_on_the_results": {"notes": ["The magnetic order is undecided, since the lowest states are too close to rank with confidence. DFT often gives a metal weak moments that the real one lacks, so this one's may not be real.", "Its states at the Fermi level have no value with spin–orbit coupling, since the ground state and the further runs with it and without it don't all have the same net moment, which may or may not be the coupling's doing."], "on_the_method": {"known_error": "On compounds with a large volume per atom in our tests, it missed measured formation enthalpies by 0.06 eV per atom and volumes by 1.7% on average. Its competing phases and elements may have used any of our builds. Put on one zero, their energies agreed within 0.13 meV per atom in nine of ten, but about one magnetic run in fifty ended in another state."}}, "run_times": {"relaxation_and_ground_state": ["The learned potential PET-MAD, first guess at the structure, which DFT may not use (7 atoms): 14 s on 4 vCPUs (AMD EPYC).", "r²SCAN+rVV10 single point, 5 runs (7 atoms): from 9 s (243 k-points, light settings) to 17 s (256 k-points, spin-polarised, light settings) on 4 vCPUs (AMD EPYC), summing to 68 s.", "r²SCAN+rVV10 single point, 8 runs (spin-polarised): from 10 s (14 atoms, 128 k-points, light settings) to 85 s (28 atoms, 128 k-points, light settings) on 16 vCPUs, summing to 3.0 min.", "r²SCAN+rVV10 relaxation (7 atoms, 243 k-points, spin-polarised, 5 steps): 14 s on 16 vCPUs (AMD EPYC).", "r²SCAN+rVV10 single point with band energies (7 atoms, 392 k-points, bands at 111 k-points, spin-polarised): 16 s on 16 vCPUs (AMD EPYC).", "r²SCAN+rVV10 single point with density of states (7 atoms, 147 k-points, 1,176-point k-mesh for the density of states, spin-polarised): 19 s on 16 vCPUs (Intel Xeon).", "r²SCAN+rVV10+SOC single point with density of states (7 atoms, 147 k-points, 1,176-point k-mesh for the density of states): 25 s on 16 vCPUs (AMD EPYC).", "Together these used 74 vCPU-minutes."]}}